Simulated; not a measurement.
{"formula": "C14H12N2NiO2", "space_group": "P2_1/c", "property": "electric field gradients and quadrupole couplings", "method": {"name": "r²SCAN+rVV10", "program": "our DFT code", "known_error": "In our tests on 74 crystals, 83 quadrupole couplings of various elements lay typically 10% from the measured ones, and within 25% four times in five, though small ones can be far off."}, "notes": ["The gradients are for atoms at rest. Vzz is the tensor's principal value of largest size. A coupling is the size of eQVzz/h, for the isotope's tabulated quadrupole moment Q (Stone, IAEA, INDC(NDS)-0833, 2021). A site's number counts its element's sites in the structure's order.", "The gradient at Ni is less sure than the known error says. In our repeats of gradients over 0.3 × 10²¹ V/m² that passed our other checks, our DFT code's and VASP's sizes differed by over a quarter at 17 of 48 sites of Ni and 12 of 44 of Ir, against 4% of all others.", "Our tests had no ²H, and no ¹⁴N in a molecule. Where water or a CH₃, NH₃ or NH₄ group turns, a measured coupling is an average, and can be far smaller."], "caution": "The crystal's structure or ground state is in some doubt; see the notes after the results.", "values": {"sites": {"N": {"Vzz_1e21_V_per_m2": -3.17, "asymmetry": 0.31, "Vzz_axis": "at 62° to the line to its nearest atom, an H", "isotope": "14N", "quadrupole_coupling_size_MHz": 1.57, "highest_NQR_line_MHz": 1.3}, "H1": {"Vzz_1e21_V_per_m2": 3.44, "asymmetry": 0.06, "isotope": "2H", "quadrupole_coupling_size_MHz": 0.238, "highest_NQR_line_MHz": 0.182}, "H2": {"Vzz_1e21_V_per_m2": 2.68, "asymmetry": 0.06, "isotope": "2H", "quadrupole_coupling_size_MHz": 0.185, "highest_NQR_line_MHz": 0.142}, "H3": {"Vzz_1e21_V_per_m2": 2.89, "asymmetry": 0.06, "isotope": "2H", "quadrupole_coupling_size_MHz": 0.2, "highest_NQR_line_MHz": 0.153}, "H4": {"Vzz_1e21_V_per_m2": 2.88, "asymmetry": 0.07, "isotope": "2H", "quadrupole_coupling_size_MHz": 0.199, "highest_NQR_line_MHz": 0.152}, "H5": {"Vzz_1e21_V_per_m2": 2.83, "asymmetry": 0.05, "isotope": "2H", "quadrupole_coupling_size_MHz": 0.196, "highest_NQR_line_MHz": 0.149}, "H6": {"Vzz_1e21_V_per_m2": 2.93, "asymmetry": 0.07, "isotope": "2H", "quadrupole_coupling_size_MHz": 0.202, "highest_NQR_line_MHz": 0.155}, "Ni": {"Vzz_1e21_V_per_m2": -15.0, "asymmetry": 0.7, "isotope": "61Ni", "quadrupole_coupling_size_MHz": 58.8, "highest_NQR_line_MHz": 31.7}, "C1": {"Vzz_1e21_V_per_m2": 3.94, "asymmetry": 0.29}, "C2": {"Vzz_1e21_V_per_m2": -3.02, "asymmetry": 0.76}, "C3": {"Vzz_1e21_V_per_m2": 1.31, "asymmetry": 0.6}, "C4": {"Vzz_1e21_V_per_m2": 2.06, "asymmetry": 0.33}, "C5": {"Vzz_1e21_V_per_m2": 3.23, "asymmetry": 0.26}, "C6": {"Vzz_1e21_V_per_m2": 3.35, "asymmetry": 0.11}, "C7": {"Vzz_1e21_V_per_m2": 2.07, "asymmetry": 0.22}, "O": {"Vzz_1e21_V_per_m2": 12.0, "asymmetry": 0.33, "isotope": "17O", "quadrupole_coupling_size_MHz": 7.44, "highest_NQR_line_MHz": 2.19}}}, "structure": {"cell": {"a": 12.601, "b": 5.769, "c": 7.835, "beta": 93.45}, "sites": [["N", "4e", 0.0864, 0.2508, 0.9786], ["H", "4e", 0.0548, 0.1165, 0.4063], ["H", "4e", 0.2223, 0.0553, 0.5153], ["H", "4e", 0.2197, 0.5805, 0.3221], ["H", "4e", 0.378, 0.1682, 0.6705], ["H", "4e", 0.4029, 0.6758, 0.4285], ["H", "4e", 0.4839, 0.0565, 0.3523], ["Ni", "2a", 0, 0, 0], ["C", "4e", 0.1826, 0.2179, 0.541], ["C", "4e", 0.1938, 0.6021, 0.6841], ["C", "4e", 0.2405, 0.1141, 0.1424], ["C", "4e", 0.256, 0.7571, 0.7881], ["C", "4e", 0.3451, 0.1654, 0.2039], ["C", "4e", 0.3582, 0.7014, 0.8471], ["C", "4e", 0.4041, 0.0115, 0.3051], ["O", "4e", 0.0975, 0.6643, 0.6341]], "relaxed_in": "r²SCAN+rVV10", "starting_structure": "a measured one from the Crystallography Open Database"}, "ground_state": {"method": "r²SCAN+rVV10", "program": "our DFT code", "energy_above_hull_meV_per_atom": 174, "magnetic_order": "none"}, "notes_on_the_results": {"notes": ["By Löwdin's projections, N's p orbital along the axis of Vzz holds 1.48 electrons, and the two across it 1.31 each on average. These counts move charge from anions to cations, so they compare only between sites with like neighbours, and to about 0.03 electron. In our tests an imbalance of under 0.2 electron followed the gradient poorly.", "The remaining notes are on the crystal's structure and ground state.", "Its volume ends 7% smaller than in the measured structure from which it began. The calculation leaves out thermal and zero-point expansion.", "In our tests on crystals of molecules, so narrow a gap in r²SCAN+rVV10 was typically 40 to 50% narrower than HSE06's."]}, "run_times": {"this_property": ["Our DFT code, r²SCAN+rVV10 single point with electric field gradients (62 atoms, 80 k-points): 46 s on 16 vCPUs (Intel Xeon).", "Our DFT code, r²SCAN+rVV10 single point (62 atoms, 80 k-points): 53 s on 16 vCPUs (Intel Xeon).", "Together these used 26 vCPU-minutes."]}}